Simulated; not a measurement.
{"formula": "Rb2LiBP2", "space_group": "C2/m", "property": "refractive index and optical absorption", "method": {"name": "r²SCAN+rVV10 by independent particles, moved to HSE06's gap, without excitons, local fields, phonons or spin–orbit coupling", "program": "dft", "known_error": "In our tests on 54 crystals with direct gaps over 1.2 eV, it missed the refractive index measured below the gap by 3% on average, while Abbe numbers were about a quarter too high, and absorption near the edge was often only half the measured."}, "notes": ["Local fields, which are strong in a molecule or a molecular ion, would lower the index most along its bonds, and can halve the birefringence.", "The onsets share the error of HSE06's gap. In our tests on 150 semiconductors to which it gave 1 to 4 eV, HSE06 missed the measured gap by 0.3 eV on average, and was up to about 1 eV too narrow in ionic ones.", "Coordinates of k are in the reciprocal axes of the conventional cell.", "The remaining notes are on the crystal's structure and ground state.", "The gap in r²SCAN+rVV10 is typically 20 to 30% too narrow, by our tests."], "structure": {"cell": {"a": 12.043, "b": 5.008, "c": 11.839, "beta": 117.98}, "sites": [["Rb", "4i", 0.0854, 0, 0.3965], ["Rb", "4i", 0.3358, 0, 0.8243], ["Li", "4i", 0.3327, 0, 0.1218], ["B", "2a", 0, 0, 0], ["B", "2d", 0, 0.5, 0.5], ["P", "4i", 0.1009, 0, 0.9288], ["P", "4i", 0.3571, 0, 0.3556]], "relaxed_in": "r²SCAN+rVV10", "starting_structure": "a calculated one, made by putting other elements into a structure from the Materials Project or the Crystallography Open Database and relaxing it with the learned potential PET-OMat"}, "values": {"refractive_index_at_long_wavelengths": 2.25, "electronic_permittivity": 5.08, "refractive_index_at_589_nm": 2.53, "refractive_index_at_589_nm_by_polarisation": {"along b": 2.12, "at 42° from c": 2.64, "at 14° from a": 2.8}, "birefringence_at_long_wavelengths": 0.414, "birefringence_at_589_nm": 0.68, "abbe_number": null, "onset_of_direct_absorption_at_1_per_μm_eV": 2.53, "onset_above_band_gap_eV": 0.14, "onset_of_direct_absorption_at_10_per_μm_eV": 2.89, "direct_absorption_at_589_nm_per_μm": 0, "efficiency_of_an_ideal_solar_cell_0.5_μm_thick_by_direct_absorption_percent": 11.1}, "ground_state": {"method": "r²SCAN+rVV10", "program": "dft", "energy_above_hull_meV_per_atom": 42, "magnetic_order": "none"}, "notes_on_the_results": {"notes": ["Every transition is moved up by 0.39 eV, which makes the least direct gap 2.49 eV, as in HSE06. The band gap in HSE06 is 2.39 eV, and without phonons nothing is absorbed between the two.", "The transition across r²SCAN+rVV10's least direct gap, at the zone-boundary point k = (1, 0, 0), is allowed: its Kane energy 2|p|²/m is 1.29 eV, as a mean over polarisations.", "Some polarisation reaches 1 per μm at 2.49 eV, and at 2.87 eV all of them do, a spread of 0.37 eV. The first polarisation lies at 9° from c and the last along b, 90° apart.", "Up to 9 eV, the mean ε₂, smoothed by 0.1 eV, has peaks of 7.9 at 3.6 eV, 4.6 at 5.9 eV and 4.4 at 7.3 eV.", "The mean index rises by 0.3890 from 656 to 486 nm, for an Abbe number of 4.0, which doesn't count, since the crystal absorbs at or near those wavelengths.", "Sunlight (AM1.5G) offers 7.7 mA/cm² above the band gap of 2.39 eV, of which a film 500 nm thick on a mirror, with no reflection at its front, absorbs 5.8 by direct transitions. With only the radiative loss of a perfect absorber with that gap, a film's efficiency would be 11.1%."]}, "run_times": {"this_property": ["HSE06 single point with band energies (12 atoms, 40 k-points, bands at 5 k-points): 12 s on 16 vCPUs (AMD EPYC).", "r²SCAN+rVV10 single point with independent-particle optics (12 atoms, 64 k-points, 92 bands, k·p interpolation between the k-points): 55 s on 4 vCPUs (Intel Xeon).", "r²SCAN+rVV10 single point with independent-particle optics (12 atoms, 64 k-points, 1 k-point for the optics, 22 empty bands): 38 s on 4 vCPUs (Intel Xeon).", "Together these used 9.4 vCPU-minutes."]}}